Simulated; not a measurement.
{"formula": "Y3ScIn2", "space_group": "Cmmm", "property": "plasma frequency and Fermi velocity", "method": {"name": "r²SCAN", "program": "The DFT code and BoltzTraP2 26.3.1", "known_error": "In our tests on 28 metals, its plasma frequencies missed the measured ones by 13% in the median and were mostly too high, most of all in the magnets Fe and FeSn, at 1.7 and 2.6 times the measured."}, "notes": ["BoltzTraP2 interpolated the bands from 903 irreducible k-points. The sums over the Fermi surface are at 300 K, without spin–orbit coupling. The plasma frequency is Drude's, unscreened. All electrons are taken to have one mean free path λ, which isn't calculated. Correlations that make electrons heavier are left out.", "These are the figures of the magnetic order that is given, and can change much with that order."], "caution": "The crystal's structure or ground state is in some doubt; see the notes after the results.", "values": {"plasma_frequency_eV": 2.37, "rms_fermi_velocity_1e5_m_per_s": 2.86, "resistivity_times_mean_free_path_1e-16_ohm_m2": 26.0, "lowest_plasma_frequency_eV": 2.05, "highest_plasma_frequency_eV": 2.58, "resistivity_times_mean_free_path_along_best_axis_1e-16_ohm_m2": 22.7, "resistivity_times_mean_free_path_along_worst_axis_1e-16_ohm_m2": 35.4}, "structure": {"cell": {"a": 4.893, "b": 15.467, "c": 4.321}, "sites": [["Y", "2a", 0, 0, 0], ["Y", "4i", 0, 0.3269, 0], ["Sc", "2c", 0.5, 0, 0.5], ["In", "4j", 0, 0.1496, 0.5]], "relaxed_in": "r²SCAN", "starting_structure": "a calculated one from the Alexandria database"}, "ground_state": {"method": "r²SCAN", "program": "dft", "energy_above_hull_meV_per_atom": 72, "magnetic_order": "antiferromagnetic"}, "notes_on_the_results": {"notes": ["The plasma frequency is 2.58 eV along c, 2.46 along a and 2.05 along b, with a root mean square of 2.37. On their own k-mesh, these sums have 0.72 states per eV and atom at the Fermi level.", "The resistivity times λ is 22.7 × 10⁻¹⁶ Ω m² along c, 23.2 along a and 35.4 along b, with a harmonic mean of 26.0.", "The remaining notes are on the crystal's structure and ground state.", "DFT often gives a metal weak moments that the real one lacks, so this one's may not be real."]}, "run_times": {"this_property": ["r²SCAN single point with band energies, 7 runs (12 atoms, 320 k-points, spin-polarised): from 45 s (bands at 51 k-points) to 2.2 min (bands at 903 k-points) on 16 vCPUs (AMD EPYC), summing to 10 min.", "BoltzTraP2, band interpolation and Boltzmann transport, 4 runs (12 atoms, 20 bands): from 5 s (51 irreducible k-points) to 9 s (903 irreducible k-points) on 4 vCPUs (AMD EPYC), summing to 24 s.", "Together these used 2.7 vCPU-hours."]}}